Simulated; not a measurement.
{"formula": "ZnGeTeO6", "space_group": "P-31c", "property": "band gap under pressure", "method": {"name": "r²SCAN, from cells of slightly less and more volume with the shape and atoms relaxed, at 0 K", "program": "dft", "known_error": "In our tests of r²SCAN on nine mostly stiff crystals without moments, the gap's dE/d ln V was on average 1.0 eV from the measured one and its dE/dP 7 meV per GPa, though a soft crystal's error per GPa can be many times that."}, "notes": ["The slopes leave out spin–orbit coupling, which can change them.", "The remaining notes are on the crystal's structure and ground state.", "The gap in r²SCAN is typically 20 to 30% too narrow, by our tests."], "structure": {"cell": {"a": 4.982, "c": 9.026}, "sites": [["Zn", "2b", 0, 0, 0], ["Ge", "2c", "1/3", "2/3", 0.25], ["Te", "2d", "2/3", "1/3", 0.25], ["O", "12i", -0.0048, 0.355, 0.6347]], "relaxed_in": "r²SCAN", "starting_structure": "a guess, made by putting other elements into a known structure and scaling its cell"}, "values": {"gap_slope_with_pressure_meV_per_GPa": 40.6, "gap_slope_with_log_volume_eV": -5.85, "least_direct_gap_slope_with_log_volume_eV": -6.34, "hydrostatic_bulk_modulus_GPa": 144}, "ground_state": {"method": "r²SCAN", "program": "dft", "energy_above_hull_meV_per_atom": 9, "band_gap_eV": 2.72, "band_gap_with_spin_orbit_eV": 2.72, "magnetic_order": "none"}, "notes_on_the_results": {"notes": ["With 2% less and more volume (steps of 0.02 in ln V), and the shape and atoms relaxed, the pressure changes by +3.03 and −2.73 GPa, which is a bulk modulus of 144 GPa. Each 1% of volume changes a by 0.20% and c by 0.59%.", "The r²SCAN gap changes by +117 meV when squeezed and by −117 meV when stretched, so dE/d ln V is −5.85 eV and dE/dP is 40.6 meV per GPa.", "The least direct gap changes by +127 meV when squeezed and by −126 meV when stretched, so its dE/d ln V is −6.34 eV and its dE/dP is 44.0 meV per GPa."]}, "run_times": {"this_property": ["r²SCAN relaxation in a fixed cell, 5 runs (18 atoms, 256 k-points): from 6 s (1 step) to 27 s (4 steps) on 16 vCPUs, summing to 66 s.", "r²SCAN single point with band energies, 3 runs (18 atoms, 75 k-points, bands at 26 k-points): 10 s each on 4 vCPUs (AMD EPYC), summing to 30 s.", "Together these used 20 vCPU-minutes."]}}